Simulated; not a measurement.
{"subject": "A step of wet etching: the Y–O bond of Y(OH)F(H₂O)–OY(OH)₂(H₂O), attacked in water by H₃PO₄, with 3 further water molecules", "context": "The cluster is a free molecule that stands for one site of Y₂O₃, with no lattice to hold it. A metal starts with at most four neighbours here, fewer than it has in many solids, and so may react far more easily than its film. Its levels include its uptake of water, which is taken to be fast, so they aren't like for like with a nonmetal's. It can take up only the case's own few waters, which it shares with any second metal, so it may still have too few. The etchant is met in hot phosphoric acid. Clusters and etchants are crossed systematically, so this needn't be a workable etch, and one step's rate isn't a film's etch rate.", "cluster_smiles": "[OH][Y]([OH])(<-[OH2])[O:2][Y:1]([OH])(<-[OH2])[F]", "etchant_smiles": "[OH:3]P(O)(O)=O", "numbered_atoms": "1 is the centre, 2 leaves it, and 3 or an atom like it attacks. Protons on N, O, S and halogens are free to move, so the names are of the starting forms.", "total_charge": 0, "method": {"search": "A learned potential (OrbMol-v2), with a correction for the solvent that we fitted to DFT, searched at random for the complexes, intermediates and saddles, with protons passing directly or by way of the other molecules. It kept only paths on which the named etchant breaks the named bond, though a water may bind the centre too, and which leave the cluster's other bonds whole. So an attack by another of the molecules, on another bond or on a capping group may be faster. It also left out structures with a further bridge to a metal, which can be much lower. Most of that search ran on a quicker network that we taught to copy the potential, which then refined the lowest. A second search tried more of the waters on each metal, and other ways of sharing them and their protons, at the minima and saddles of the likelier paths, and a third did so again at those that then seemed to decide the barrier. DFT converged those that seemed clearly lower, and ωB97M-V chose among them. B3LYP-D4 binds each of a metal's ligands about 10 kJ/mol more weakly than ωB97M-V. That, and its liking for H₃O⁺, were then allowed for in choosing those forms, the paths and the side wells. All structures are closed shells, so no path by way of radicals, or of the solid's own electrons and holes, was searched.", "structures_and_vibrations": "B3LYP-D4 in PySCF, in a C-PCM continuum of water with SMD's radii (but at least 2 Å for metals), then converged the lowest candidates, followed each saddle downhill to both its ends by relaxations in short steps, and gave the vibrations, by differences of its forces. Its basis is def2-SVP on H to F, and def2-TZVP on heavier atoms without the main groups' f functions, with diffuse functions on N, chalcogens and halogens. Every structure, vibration and energy here is from DFT or beyond. ", "energies": "Final energies are single points by PySCF, in the def2-TZVPD basis with density fitting, in SMD's continuum of water at 25 °C, with SMD18's radii for Br and I and at least 2 Å for each metal. Elements past Kr have def2's scalar-relativistic core potentials, and there is no other relativity, no spin–orbit coupling and no counterpoise correction. The second continuum is C-PCM, with 1.2 times the van der Waals radii (1.32 Å for H, and at least 2.4 Å for metals) and no surface tensions. The values in a vacuum are on the same structures. There most ions with two or more negative charges don't bind their last electrons, which only the basis holds in. CCSD(T) is a composite estimate of its basis limit in a vacuum, with ωB97M-V's solvation energy added: Hartree–Fock in quadruple zeta, MP2's correlation extrapolated from triple and quadruple zeta (both by PySCF), and Psi4's DLPNO-CCSD(T) less its local MP2 in triple zeta, with its normal cut-offs, but for a tight one on pairs and looser ones on triples. The bases are jun-cc-pV(n+d)Z for H, B to F and Al to Cl, cc-pwCVnZ for the d block, and aug-cc-pwCVnZ less its highest diffuse shell for the heavier p block, with core potentials from Cu on. The d block's outer cores and the heavier p block's d shells are correlated, and other cores are frozen. On 14 small reactions of ours, the local approximation was 0.014 eV (0.6% of their mean size) from canonical CCSD(T) on average, and at most 0.04 eV (3%), and bound every complex a little too weakly.", "charges_and_bond_orders": "Charges, Wiberg's bond orders (both in intrinsic atomic orbitals) and frontier levels are ωB97M-V's in SMD. Atoms are numbered by their lines in that point's own structure, and angles are in degrees.", "free_energies": "A free energy adds to each method's energy the zero-point and thermal terms of a rigid rotor and harmonic oscillator, with Grimme's free-rotor entropy for soft modes, at 1 mol/L. Each state is the lowest arrangement that was found for it, with no symmetry number or entropy of conformers, so values are for one bond. Changes of conformer and of hydrogen bonds, the moves of protons away from an intermediate's centre or within the reactants' and products' complexes, and a metal's uptake of water are all taken to be fast.", "barriers_and_rates": "The barrier is the largest rise in free energy along the path, from the separate reactants, their complex, or any intermediate that is reached before that rise's top. B3LYP-D4, with estimated thermal terms, judges which minima off the path are so reached. But where such a minimum seemed deep enough to raise the barrier, and its way in lay within about 30 kJ/mol of that top, ωB97M-V at 25 °C settles it for all methods. Every method's barrier is along the path that is lowest by ωB97M-V, which needn't be its own lowest. Rates are Eyring's, with no tunnelling or recrossing. The continuum is that of pure water at 25 °C at every temperature, which is a rough stand-in for a hot or concentrated bath, and its own entropy is counted in the energy. Bringing molecules together costs a gas's entropy here, so a barrier from the separate reactants probably grows too fast with temperature, by roughly 15 kJ/mol in 100 K, and these rates give no reliable activation energy."}, "known_errors": "These calculations missed their check against measurements, in every method. On 31 measured rates of molecules in water, ωB97M-V's barriers are 13 kJ/mol (17%) off on average, which is over a hundredfold in rate. It orders 49 of 53 clearly different pairs of molecules' rates rightly, but its differences are about as far off as the measured ones are large. Against 19 etch rates of Si, Ge and their compounds, each taken as one site's barrier, it's 27 kJ/mol (30%) off, and orders only 16 of 21 clear pairs rightly, so it doesn't predict selectivities. Its 22 activation energies are 30 kJ/mol (51%) too low on average. No molecule tested an oxidation, fluoride's attack on Si, or any bond of Si or Ge but Si–O, and nothing tested HfO₂, ZrO₂, a low-k film or any III–V compound but AlN. For metals, ωB97M-V's barriers are 15 kJ/mol (29%) too low on average for eight exchanges on dissolved Al and Ga. Against nine etch rates of metals' oxides they are 44 (54%) too low, and order only 8 of 14 clear pairs rightly. In our own tests, three new searches in place of the one, with an earlier and less thorough way of following them up, moved 102 barriers by 4 kJ/mol (6%) on average, 13 of them by over 10, and by at most 26. Converging and vibrating the structures again in a triple-zeta basis on every atom moved 21 smaller cases' barriers by 1.2 kJ/mol (1.4%) on average, and by at most 4. The forces leave out the grid's response. Adding it, on a finer grid, moved 34 structures' free energies by 0.3 kJ/mol on average (0.4% of a typical barrier), and by at most 3.", "separate_reactants": {"about": "The zero of every level is the cluster alone at 1 mol/L, and the etchant together with its waters at 1 mol/L, each in the continuum. The cluster's form has OH(Y) and OH(Y)(Y) in place of the named form's O(Y)(Y) and OH₂(Y), since none was found that is clearly lower by ωB97M-V. Its metal has taken up no more water there, so the other levels include any that it then binds.", "cluster": {"centre": "Y6", "centre's_charge": 1.62, "centre's_neighbours": [{"atoms": "Y6–O5", "group": "OH(Y), which leaves", "length_ang": 2.242, "bond_order": 0.48, "charge": -0.84, "hydrogen_bonds_accepted": 0}, {"atoms": "Y6–O7", "group": "OH", "length_ang": 2.193, "bond_order": 0.57, "charge": -0.89, "hydrogen_bonds_accepted": 1, "angle_from_the_leaving_atom": 101}, {"atoms": "Y6–O8", "group": "OH", "length_ang": 2.134, "bond_order": 0.74, "charge": -0.95, "hydrogen_bonds_accepted": 0, "angle_from_the_leaving_atom": 110}, {"atoms": "Y6–F9", "group": "F", "length_ang": 2.104, "bond_order": 0.61, "charge": -0.65, "hydrogen_bonds_accepted": 0, "angle_from_the_leaving_atom": 111}], "highest_filled_eV": -10.507, "lowest_empty_eV": 0.458}, "etchant_with_its_waters": {"molecules": "H₃PO₄ + 3 H₂O", "highest_filled_eV": -11.023, "imaginary_modes_counted_as_real_per_cm": ["14i"]}}, "mechanism": "binding first: the metal takes a new group, beside its waters or in place of one, and the bond breaks afterwards", "lowest_path_found": [{"point": "the reactants' complex", "molecules": "Y₂H₁₅O₉F²⁺ + HPO₄²⁻", "free_energy_at_25_C_kJ_per_mol": {"ωB97M-V": -142.2, "PBE0-D3(BJ)": -134.3, "r²SCAN-D4": -146.6, "LC-ωPBE-D3(BJ)": -140.8, "ωB97M-V in C-PCM": -161.2}, "energy_without_thermal_terms_by_ωB97M-V_kJ_per_mol": -248.3, "centre": "Y6", "centre's_charge": 1.6, "centre's_neighbours": [{"atoms": "Y6–O5", "group": "OH(Y), which leaves", "length_ang": 2.228, "bond_order": 0.5, "charge": -0.83, "hydrogen_bonds_accepted": 0}, {"atoms": "Y6–O4", "group": "OH₂", "length_ang": 2.358, "bond_order": 0.33, "charge": -0.74, "hydrogen_bonds_accepted": 0, "angle_from_the_leaving_atom": 126}, {"atoms": "Y6–O7", "group": "OH", "length_ang": 2.218, "bond_order": 0.53, "charge": -0.88, "hydrogen_bonds_accepted": 2, "angle_from_the_leaving_atom": 87}, {"atoms": "Y6–F9", "group": "F", "length_ang": 2.089, "bond_order": 0.66, "charge": -0.62, "hydrogen_bonds_accepted": 0, "angle_from_the_leaving_atom": 115}, {"atoms": "Y6–O16", "group": "OH₂", "length_ang": 2.381, "bond_order": 0.32, "charge": -0.74, "hydrogen_bonds_accepted": 0, "angle_from_the_leaving_atom": 81}]}, {"point": "saddle 1", "what": "Between the two ends of its descents, Y6–O12 forms.", "unstable_mode_per_cm": "88i", "that_mode_mostly_changes": ["Y6–O12"], "free_energy_at_25_C_kJ_per_mol": {"ωB97M-V": -136.4, "PBE0-D3(BJ)": -122.6, "r²SCAN-D4": -138.8, "LC-ωPBE-D3(BJ)": -132.3, "ωB97M-V in C-PCM": -165.6}, "energy_without_thermal_terms_by_ωB97M-V_kJ_per_mol": -244.6, "centre": "Y6", "centre's_charge": 1.51, "centre's_neighbours": [{"atoms": "Y6–O5", "group": "OH(Y), which leaves", "length_ang": 2.258, "bond_order": 0.47, "charge": -0.83, "hydrogen_bonds_accepted": 0}, {"atoms": "Y6–O7", "group": "OH₂", "length_ang": 2.386, "bond_order": 0.32, "charge": -0.74, "hydrogen_bonds_accepted": 0, "angle_from_the_leaving_atom": 94}, {"atoms": "Y6–O8", "group": "OH₂", "length_ang": 2.409, "bond_order": 0.3, "charge": -0.73, "hydrogen_bonds_accepted": 0, "angle_from_the_leaving_atom": 81}, {"atoms": "Y6–F9", "group": "F", "length_ang": 2.097, "bond_order": 0.64, "charge": -0.63, "hydrogen_bonds_accepted": 0, "angle_from_the_leaving_atom": 115}, {"atoms": "Y6–O12", "group": "O(P)", "length_ang": 3.031, "bond_order": 0.11, "charge": -1.01, "hydrogen_bonds_accepted": 2, "angle_from_the_leaving_atom": 73}, {"atoms": "Y6–O16", "group": "OH₂", "length_ang": 2.394, "bond_order": 0.32, "charge": -0.73, "hydrogen_bonds_accepted": 0, "angle_from_the_leaving_atom": 147}, {"atoms": "Y6–O17", "group": "OH₂", "length_ang": 2.41, "bond_order": 0.32, "charge": -0.73, "hydrogen_bonds_accepted": 0, "angle_from_the_leaving_atom": 79}]}, {"point": "intermediate 1", "what": "an intermediate with the bond whole, and a new group other than water on the metal", "molecules": "Y₂H₁₆PO₁₃F", "free_energy_at_25_C_kJ_per_mol": {"ωB97M-V": -179.3, "PBE0-D3(BJ)": -157.2, "r²SCAN-D4": -174.5, "LC-ωPBE-D3(BJ)": -172.2, "ωB97M-V in C-PCM": -223.7}, "energy_without_thermal_terms_by_ωB97M-V_kJ_per_mol": -272.8, "centre": "Y6", "centre's_charge": 1.49, "centre's_neighbours": [{"atoms": "Y6–O5", "group": "OH(Y), which leaves", "length_ang": 2.246, "bond_order": 0.48, "charge": -0.82, "hydrogen_bonds_accepted": 0}, {"atoms": "Y6–F9", "group": "F", "length_ang": 2.109, "bond_order": 0.63, "charge": -0.63, "hydrogen_bonds_accepted": 0, "angle_from_the_leaving_atom": 101}, {"atoms": "Y6–O12", "group": "O(P)", "length_ang": 2.232, "bond_order": 0.51, "charge": -0.99, "hydrogen_bonds_accepted": 0, "angle_from_the_leaving_atom": 88}, {"atoms": "Y6–O15", "group": "OH₂", "length_ang": 2.416, "bond_order": 0.3, "charge": -0.7, "hydrogen_bonds_accepted": 0, "angle_from_the_leaving_atom": 171}, {"atoms": "Y6–O16", "group": "OH₂", "length_ang": 2.4, "bond_order": 0.3, "charge": -0.75, "hydrogen_bonds_accepted": 0, "angle_from_the_leaving_atom": 81}, {"atoms": "Y6–O17", "group": "OH₂", "length_ang": 2.423, "bond_order": 0.28, "charge": -0.76, "hydrogen_bonds_accepted": 0, "angle_from_the_leaving_atom": 92}]}, {"point": "saddle 2", "what": "Between the two ends of its descents, Y6–O10 forms.", "unstable_mode_per_cm": "94i", "that_mode_mostly_changes": ["Y6–O10"], "free_energy_at_25_C_kJ_per_mol": {"ωB97M-V": -170.7, "PBE0-D3(BJ)": -144.7, "r²SCAN-D4": -165.4, "LC-ωPBE-D3(BJ)": -162.0, "ωB97M-V in C-PCM": -230.1}, "energy_without_thermal_terms_by_ωB97M-V_kJ_per_mol": -253.0, "centre": "Y6", "centre's_charge": 1.46, "centre's_neighbours": [{"atoms": "Y6–O5", "group": "OH(Y), which leaves", "length_ang": 2.248, "bond_order": 0.48, "charge": -0.82, "hydrogen_bonds_accepted": 0}, {"atoms": "Y6–O4", "group": "OH₂", "length_ang": 2.444, "bond_order": 0.29, "charge": -0.69, "hydrogen_bonds_accepted": 0, "angle_from_the_leaving_atom": 132}, {"atoms": "Y6–F9", "group": "F", "length_ang": 2.111, "bond_order": 0.61, "charge": -0.64, "hydrogen_bonds_accepted": 0, "angle_from_the_leaving_atom": 90}, {"atoms": "Y6–O10", "group": "O(P)", "length_ang": 2.871, "bond_order": 0.13, "charge": -1.03, "hydrogen_bonds_accepted": 2, "angle_from_the_leaving_atom": 83}, {"atoms": "Y6–O12", "group": "O(P)", "length_ang": 2.289, "bond_order": 0.44, "charge": -1.02, "hydrogen_bonds_accepted": 0, "angle_from_the_leaving_atom": 89}, {"atoms": "Y6–O16", "group": "OH₂", "length_ang": 2.356, "bond_order": 0.34, "charge": -0.74, "hydrogen_bonds_accepted": 0, "angle_from_the_leaving_atom": 79}, {"atoms": "Y6–O17", "group": "OH₂", "length_ang": 2.448, "bond_order": 0.27, "charge": -0.73, "hydrogen_bonds_accepted": 0, "angle_from_the_leaving_atom": 140}]}, {"point": "intermediate 2", "what": "an intermediate with the bond whole, and a new group other than water on the metal", "molecules": "Y₂H₁₄PO₁₂F + H₂O", "free_energy_at_25_C_kJ_per_mol": {"ωB97M-V": -180.4, "PBE0-D3(BJ)": -160.6, "r²SCAN-D4": -175.2, "LC-ωPBE-D3(BJ)": -174.2, "ωB97M-V in C-PCM": -231.3}, "energy_without_thermal_terms_by_ωB97M-V_kJ_per_mol": -266.2, "centre": "Y6", "centre's_charge": 1.48, "centre's_neighbours": [{"atoms": "Y6–O5", "group": "OH(Y), which leaves", "length_ang": 2.251, "bond_order": 0.48, "charge": -0.81, "hydrogen_bonds_accepted": 0}, {"atoms": "Y6–O7", "group": "OH₂", "length_ang": 2.403, "bond_order": 0.31, "charge": -0.71, "hydrogen_bonds_accepted": 0, "angle_from_the_leaving_atom": 167}, {"atoms": "Y6–O8", "group": "OH₂", "length_ang": 2.333, "bond_order": 0.36, "charge": -0.75, "hydrogen_bonds_accepted": 0, "angle_from_the_leaving_atom": 83}, {"atoms": "Y6–F9", "group": "F", "length_ang": 2.11, "bond_order": 0.62, "charge": -0.64, "hydrogen_bonds_accepted": 0, "angle_from_the_leaving_atom": 100}, {"atoms": "Y6–O10", "group": "O(P)", "length_ang": 2.397, "bond_order": 0.31, "charge": -1.01, "hydrogen_bonds_accepted": 1, "angle_from_the_leaving_atom": 92}, {"atoms": "Y6–O12", "group": "O(P)", "length_ang": 2.321, "bond_order": 0.42, "charge": -1.03, "hydrogen_bonds_accepted": 0, "angle_from_the_leaving_atom": 90}]}, {"point": "saddle 3", "what": "Between the two ends of its descents, H32 moves from O13 to O5.", "unstable_mode_per_cm": "855i", "that_mode_mostly_changes": ["O13–H32", "O5–H32"], "free_energy_at_25_C_kJ_per_mol": {"ωB97M-V": -153.4, "PBE0-D3(BJ)": -130.8, "r²SCAN-D4": -154.9, "LC-ωPBE-D3(BJ)": -148.2, "ωB97M-V in C-PCM": -181.8}, "energy_without_thermal_terms_by_ωB97M-V_kJ_per_mol": -249.0, "note": "By ωB97M-V, with the thermal terms, it lies under a neighbouring minimum, and so is no barrier from that side.", "centre": "Y6", "centre's_charge": 1.43, "centre's_neighbours": [{"atoms": "Y6–O5", "group": "OH₂(Y), which leaves", "length_ang": 2.487, "bond_order": 0.24, "charge": -0.76, "hydrogen_bonds_accepted": 0}, {"atoms": "Y6–O7", "group": "OH₂", "length_ang": 2.405, "bond_order": 0.31, "charge": -0.73, "hydrogen_bonds_accepted": 0, "angle_from_the_leaving_atom": 96}, {"atoms": "Y6–O8", "group": "OH₂", "length_ang": 2.417, "bond_order": 0.3, "charge": -0.69, "hydrogen_bonds_accepted": 0, "angle_from_the_leaving_atom": 85}, {"atoms": "Y6–F9", "group": "F", "length_ang": 2.105, "bond_order": 0.63, "charge": -0.63, "hydrogen_bonds_accepted": 0, "angle_from_the_leaving_atom": 175}, {"atoms": "Y6–O10", "group": "O(P)", "length_ang": 2.335, "bond_order": 0.42, "charge": -1.05, "hydrogen_bonds_accepted": 0, "angle_from_the_leaving_atom": 80}, {"atoms": "Y6–O12", "group": "O(P)", "length_ang": 2.357, "bond_order": 0.37, "charge": -1.0, "hydrogen_bonds_accepted": 1, "angle_from_the_leaving_atom": 75}, {"atoms": "Y6–O16", "group": "OH₂", "length_ang": 2.422, "bond_order": 0.3, "charge": -0.73, "hydrogen_bonds_accepted": 0, "angle_from_the_leaving_atom": 77}], "other_changing_bonds": [{"atoms": "O5–H32", "length_ang": 1.199, "bond_order": 0.42}, {"atoms": "O13–H32", "length_ang": 1.233, "bond_order": 0.4}]}, {"point": "intermediate 3", "what": "an intermediate with the bond whole, and a new group other than water on the metal", "molecules": "Y₂H₁₆PO₁₃F", "free_energy_at_25_C_kJ_per_mol": {"ωB97M-V": -150.3, "PBE0-D3(BJ)": -127.1, "r²SCAN-D4": -148.5, "LC-ωPBE-D3(BJ)": -144.1, "ωB97M-V in C-PCM": -169.1}, "energy_without_thermal_terms_by_ωB97M-V_kJ_per_mol": -252.6, "centre": "Y6", "centre's_charge": 1.43, "centre's_neighbours": [{"atoms": "Y6–O5", "group": "OH₂(Y), which leaves", "length_ang": 2.564, "bond_order": 0.2, "charge": -0.68, "hydrogen_bonds_accepted": 0}, {"atoms": "Y6–O7", "group": "OH₂", "length_ang": 2.409, "bond_order": 0.31, "charge": -0.73, "hydrogen_bonds_accepted": 0, "angle_from_the_leaving_atom": 96}, {"atoms": "Y6–O8", "group": "OH₂", "length_ang": 2.417, "bond_order": 0.3, "charge": -0.7, "hydrogen_bonds_accepted": 0, "angle_from_the_leaving_atom": 85}, {"atoms": "Y6–F9", "group": "F", "length_ang": 2.101, "bond_order": 0.64, "charge": -0.63, "hydrogen_bonds_accepted": 0, "angle_from_the_leaving_atom": 176}, {"atoms": "Y6–O10", "group": "O(P)", "length_ang": 2.309, "bond_order": 0.44, "charge": -1.05, "hydrogen_bonds_accepted": 0, "angle_from_the_leaving_atom": 79}, {"atoms": "Y6–O12", "group": "O(P)", "length_ang": 2.331, "bond_order": 0.4, "charge": -1.0, "hydrogen_bonds_accepted": 1, "angle_from_the_leaving_atom": 74}, {"atoms": "Y6–O16", "group": "OH₂", "length_ang": 2.419, "bond_order": 0.3, "charge": -0.73, "hydrogen_bonds_accepted": 0, "angle_from_the_leaving_atom": 73}]}, {"point": "saddle 4", "what": "Between the two ends of its descents, Y6–O5 breaks.", "unstable_mode_per_cm": "19i", "that_mode_mostly_changes": ["O5–Y6"], "free_energy_at_25_C_kJ_per_mol": {"ωB97M-V": -139.7, "PBE0-D3(BJ)": -121.0, "r²SCAN-D4": -139.6, "LC-ωPBE-D3(BJ)": -135.4, "ωB97M-V in C-PCM": -161.9}, "energy_without_thermal_terms_by_ωB97M-V_kJ_per_mol": -239.4, "centre": "Y6", "centre's_charge": 1.49, "centre's_neighbours": [{"atoms": "Y6–O5", "group": "OH₂(Y), which leaves", "length_ang": 3.374, "bond_order": 0.05, "charge": -0.71, "hydrogen_bonds_accepted": 0}, {"atoms": "Y6–O7", "group": "OH₂", "length_ang": 2.408, "bond_order": 0.31, "charge": -0.73, "hydrogen_bonds_accepted": 0, "angle_from_the_leaving_atom": 91}, {"atoms": "Y6–O8", "group": "OH₂", "length_ang": 2.389, "bond_order": 0.32, "charge": -0.74, "hydrogen_bonds_accepted": 0, "angle_from_the_leaving_atom": 63}, {"atoms": "Y6–F9", "group": "F", "length_ang": 2.089, "bond_order": 0.65, "charge": -0.63, "hydrogen_bonds_accepted": 0, "angle_from_the_leaving_atom": 172}, {"atoms": "Y6–O10", "group": "O(P)", "length_ang": 2.279, "bond_order": 0.47, "charge": -1.05, "hydrogen_bonds_accepted": 0, "angle_from_the_leaving_atom": 70}, {"atoms": "Y6–O12", "group": "O(P)", "length_ang": 2.302, "bond_order": 0.42, "charge": -0.99, "hydrogen_bonds_accepted": 1, "angle_from_the_leaving_atom": 69}, {"atoms": "Y6–O16", "group": "OH₂", "length_ang": 2.417, "bond_order": 0.3, "charge": -0.7, "hydrogen_bonds_accepted": 0, "angle_from_the_leaving_atom": 97}]}, {"point": "the products' complex", "molecules": "YH₆PO₇F⁻ + YH₁₀O₆⁺", "free_energy_at_25_C_kJ_per_mol": {"ωB97M-V": -151.9, "PBE0-D3(BJ)": -134.4, "r²SCAN-D4": -153.6, "LC-ωPBE-D3(BJ)": -148.1, "ωB97M-V in C-PCM": -175.4}, "energy_without_thermal_terms_by_ωB97M-V_kJ_per_mol": -240.6, "centre": "Y6", "centre's_charge": 1.55, "centre's_neighbours": [{"atoms": "Y6–O5", "group": "OH₂(Y), which leaves", "length_ang": 3.491, "bond_order": 0, "charge": -0.72, "hydrogen_bonds_accepted": 0}, {"atoms": "Y6–O4", "group": "OH₂", "length_ang": 2.403, "bond_order": 0.32, "charge": -0.73, "hydrogen_bonds_accepted": 0}, {"atoms": "Y6–F9", "group": "F", "length_ang": 2.128, "bond_order": 0.56, "charge": -0.63, "hydrogen_bonds_accepted": 1}, {"atoms": "Y6–O10", "group": "O(P)", "length_ang": 2.347, "bond_order": 0.39, "charge": -1.03, "hydrogen_bonds_accepted": 1}, {"atoms": "Y6–O12", "group": "O(P)", "length_ang": 2.312, "bond_order": 0.4, "charge": -1.02, "hydrogen_bonds_accepted": 1}, {"atoms": "Y6–O15", "group": "OH₂", "length_ang": 2.385, "bond_order": 0.33, "charge": -0.68, "hydrogen_bonds_accepted": 0}, {"atoms": "Y6–O16", "group": "OH₂", "length_ang": 2.308, "bond_order": 0.39, "charge": -0.74, "hydrogen_bonds_accepted": 0}]}], "barrier": {"at_25_C_kJ_per_mol": {"ωB97M-V": 40.7, "PBE0-D3(BJ)": 39.6, "r²SCAN-D4": 35.6, "LC-ωPBE-D3(BJ)": 38.9, "ωB97M-V in C-PCM": 69.3}, "range_over_the_methods_kJ_per_mol": 33.7, "that_range_as_percent_of_ωB97M-V's_barrier": 83, "by_ωB97M-V_it_runs": "from intermediate 2 to saddle 4", "its_parts_by_ωB97M-V_kJ_per_mol": {"energy_in_a_vacuum": 155.9, "the_continuum": -129.2, "zero_point_energy": 7.9, "thermal_enthalpy": -5.1, "minus_T_times_entropy": 11.2}, "the_same_rise_by_the_structures'_B3LYP-D4_kJ_per_mol": 37.7}, "rates": [{"celsius": 25, "barrier_by_ωB97M-V_kJ_per_mol": 40.7, "log10_of_the_rate_per_second_with_1_mol_per_L_of_etchant": {"ωB97M-V": 5.7, "PBE0-D3(BJ)": 5.9, "r²SCAN-D4": 6.6, "LC-ωPBE-D3(BJ)": 6.0, "ωB97M-V in C-PCM": 0.6}}, {"celsius": 80, "barrier_by_ωB97M-V_kJ_per_mol": 42.3, "log10_of_the_rate_per_second_with_1_mol_per_L_of_etchant": {"ωB97M-V": 6.6, "PBE0-D3(BJ)": 6.8, "r²SCAN-D4": 7.4, "LC-ωPBE-D3(BJ)": 6.9, "ωB97M-V in C-PCM": 2.4}}, {"celsius": 160, "barrier_by_ωB97M-V_kJ_per_mol": 44.7, "log10_of_the_rate_per_second_with_1_mol_per_L_of_etchant": {"ωB97M-V": 7.6, "PBE0-D3(BJ)": 7.7, "r²SCAN-D4": 8.2, "LC-ωPBE-D3(BJ)": 7.8, "ωB97M-V in C-PCM": 4.1}}], "net_reaction": {"about": "That bond's reaction with the neutral reagent, between separate molecules in the continuum with no explicit water, each at 1 mol/L but for water, which is pure. The form of [OH][Y]([OH])(<-[OH2])[O][Y]([OH])(<-[OH2])[F] that is used has OH(Y) and OH(Y)(Y) in place of the named form's O(Y)(Y) and OH₂(Y), since none was found that is clearly lower by ωB97M-V. The form of O=P(O)(O)[O][Y]([OH])(<-[OH2])[F] that is used has O(P) and OH₂(Y) in place of the named form's OH(P) and OH(Y), since none was found that is clearly lower by ωB97M-V. Against eight measured equilibria, ωB97M-V's net reactions are 28 kJ/mol (109%) too favourable for the four in which HF replaces a borate's OH, and 6 (47%) off on average for the rest.", "smiles": "O=P(O)(O)O + [OH][Y]([OH])(<-[OH2])[O][Y]([OH])(<-[OH2])[F] >> O=P(O)(O)[O][Y]([OH])(<-[OH2])[F] + [OH][Y]([OH])([OH])<-[OH2]", "free_energy_at_25_C_kJ_per_mol": {"ωB97M-V": -34.1, "PBE0-D3(BJ)": -30.5, "r²SCAN-D4": -30.5, "LC-ωPBE-D3(BJ)": -36.4, "CCSD(T)": -35.2, "ωB97M-V in C-PCM": 18.2}, "energy_without_thermal_terms_by_ωB97M-V_kJ_per_mol": -35.7}, "other_saddles_or_held_points": {"about": "These are the structures' own B3LYP-D4 energies, with no thermal terms, above the reactants' complex. None is on the paths above.", "list": [{"between": ["intermediate 1", "an intermediate with the bond whole, and a new group other than water on the metal"], "is_a_saddle": true, "energy_kJ_per_mol": 11.1, "changing_bonds_ang": ["O–H 1.24", "O–H 1.19"]}, {"between": ["intermediate 1", "an intermediate with the bond whole, and a new group other than water on the metal"], "is_a_saddle": true, "energy_kJ_per_mol": 22.5, "changing_bonds_ang": ["O–H 1.25", "O–H 1.17"]}, {"between": ["the products' complex", "an intermediate with the bond whole, and a new group other than water on the metal"], "is_a_saddle": true, "energy_kJ_per_mol": 22.8, "changing_bonds_ang": ["O–Y 3.10"]}, {"between": ["the products' complex", "intermediate 1"], "is_a_saddle": true, "energy_kJ_per_mol": 26.1, "changing_bonds_ang": ["O–Y 3.08"]}, {"between": ["intermediate 3", "intermediate 1"], "is_a_saddle": true, "energy_kJ_per_mol": 32.2, "changing_bonds_ang": ["O–H 1.08", "Y–O 2.89", "O–H 1.39"]}, {"between": ["an intermediate with the bond whole, and a new group other than water on the metal", "an intermediate with the bond whole, and a new group other than water on the metal"], "is_a_saddle": true, "energy_kJ_per_mol": 33.0, "changing_bonds_ang": ["O–H 1.18", "O–H 1.25"]}, {"between": ["the reactants' complex", "an intermediate with the bond whole, and a new group other than water on the metal"], "is_a_saddle": true, "energy_kJ_per_mol": 33.2, "changing_bonds_ang": ["Y–O 2.87"]}, {"between": ["the products' complex", "intermediate 2"], "is_a_saddle": true, "energy_kJ_per_mol": 39.2, "changing_bonds_ang": ["O–Y 3.24"]}, {"between": ["intermediate 1", "a side reaction's product"], "is_a_saddle": true, "energy_kJ_per_mol": 49.3, "changing_bonds_ang": ["Y–O 2.99", "O–H 2.48"]}]}, "starts_in_the_search": 9669, "doubts": ["Some of these results are doubtful; see the notes after them."], "series": ["M(OH)F(H₂O)–OM(OH)₂(H₂O), in which what changes is the element M", "Y(OH)F(H₂O)–OY(OH)₂(H₂O) with each etchant"], "structures_ang": {"the separate cluster": ["O 0.998 -3.219 0.296", "Y 0.105 -1.608 -0.771", "O -1.056 -2.201 -2.450", "O 1.674 0.009 -1.302", "O -1.166 -0.348 0.561", "Y -0.791 1.825 0.968", "O 1.219 2.051 0.122", "O -0.811 2.196 3.070", "F -2.149 3.045 -0.077", "H 1.009 -4.166 0.102", "H -1.150 -3.060 -2.882", "H 1.545 0.882 -0.743", "H 1.807 0.273 -2.225", "H 1.986 2.335 0.639", "H -1.369 2.773 3.607", "H -1.850 -0.788 1.087"], "the reactants' complex": ["O 0.668 3.734 -1.599", "Y 0.558 1.770 -0.794", "O 2.211 2.466 0.811", "O 0.158 -2.244 2.128", "O -0.671 1.633 1.110", "Y -0.356 0.008 2.602", "O 1.807 0.475 2.452", "O -1.658 1.343 -1.587", "F -0.999 0.437 4.542", "O -0.303 -1.619 -2.822", "P -0.863 -2.090 -1.490", "O -1.976 -1.185 -0.953", "O -1.637 -3.504 -1.732", "O 0.243 -2.351 -0.462", "O 1.778 -0.182 -0.165", "O -2.358 -0.788 1.586", "O 1.013 0.643 -2.846", "H 1.304 4.452 -1.700", "H 2.061 3.343 1.193", "H 1.026 -2.554 2.428", "H 0.151 -2.364 1.121", "H -1.049 -4.204 -2.060", "H 0.519 -0.241 -2.876", "H -1.783 1.443 -2.543", "H 2.482 0.157 3.068", "H 2.148 1.803 1.572", "H -2.744 -1.588 1.972", "H 1.953 -0.124 0.811", "H 1.255 -1.021 -0.300", "H -2.233 -0.986 0.600", "H -1.606 1.840 0.964", "H -1.849 0.374 -1.385", "H 0.749 1.123 -3.646"], "saddle 1": ["O -1.117 3.059 -3.092", "Y -0.343 1.672 -1.731", "O -1.738 -0.243 -2.058", "O 1.369 2.567 -0.621", "O -1.362 1.503 0.269", "Y -0.244 0.511 1.962", "O 1.791 0.292 0.734", "O -2.232 -0.849 1.966", "F -0.780 1.159 3.882", "O 0.696 -3.330 0.993", "P 0.337 -2.593 -0.286", "O -0.862 -1.653 -0.069", "O 1.510 -1.855 -0.928", "O -0.086 -3.681 -1.419", "O 1.152 0.092 -2.650", "O 0.597 -1.522 2.906", "O 0.817 2.675 1.923", "H -1.550 3.753 -3.598", "H -1.637 -0.729 -2.890", "H -0.819 -4.256 -1.143", "H 2.060 3.105 -1.030", "H 1.797 -0.491 0.124", "H 0.245 3.410 2.191", "H -2.348 -1.439 2.727", "H 1.866 1.096 0.149", "H -1.447 -0.875 -1.323", "H 0.671 -2.270 2.232", "H 1.289 -0.696 -2.032", "H 2.040 0.416 -2.869", "H 1.469 -1.450 3.324", "H -2.281 1.206 0.196", "H -1.914 -1.417 1.209", "H 1.057 2.832 0.953"], "intermediate 1": ["O -2.871 0.151 2.907", "Y -1.048 -0.678 1.514", "O -2.300 0.865 0.154", "O -2.173 -2.090 -0.081", "O 0.788 -1.451 0.426", "Y 2.257 -0.195 -0.719", "O 0.291 1.027 2.082", "O -0.991 -2.180 3.057", "F 3.820 -1.576 -1.028", "O -1.045 1.080 -2.128", "P -0.555 -0.209 -2.792", "O 0.945 -0.419 -2.511", "O -1.403 -1.426 -2.501", "O -0.692 -0.017 -4.402", "O 3.677 1.459 -1.760", "O 2.765 0.564 1.501", "O 0.917 1.802 -0.423", "H -2.867 -0.037 3.859", "H -1.889 0.950 -0.762", "H -1.889 -1.854 -1.020", "H -2.011 -3.040 0.016", "H 3.175 -0.101 2.076", "H 0.554 1.710 0.500", "H -0.194 0.746 -4.739", "H -3.193 1.062 2.817", "H -1.629 -2.352 3.761", "H 1.844 0.759 1.896", "H 3.511 2.406 -1.629", "H 0.049 1.652 2.779", "H -3.233 0.645 0.011", "H 0.598 -2.292 -0.016", "H 4.641 1.360 -1.805", "H 0.149 1.678 -1.040"], "saddle 2": ["O -3.429 0.102 2.599", "Y -1.319 -0.745 1.727", "O -1.693 1.269 0.443", "O 4.295 0.201 -0.336", "O 0.432 -1.480 0.502", "Y 1.973 -0.432 -0.757", "O 0.031 0.624 2.849", "O -1.552 -2.365 3.071", "F 3.044 -2.238 -0.974", "O -0.299 1.025 -1.736", "P -0.507 -0.154 -2.701", "O 0.773 -1.008 -2.619", "O -1.795 -0.914 -2.512", "O -0.610 0.432 -4.210", "O -2.591 -1.628 -0.113", "O 1.816 1.035 1.081", "O 2.266 1.669 -1.978", "H -4.038 -0.498 3.057", "H -1.410 2.088 0.876", "H 4.530 1.143 -0.333", "H 4.972 -0.235 -0.877", "H 0.433 0.323 3.675", "H 2.685 2.407 -1.508", "H 0.173 0.943 -4.476", "H -3.985 0.685 2.059", "H -1.864 -2.978 3.743", "H 1.950 1.986 0.965", "H -3.552 -1.504 -0.089", "H 1.112 0.909 1.830", "H -1.175 1.218 -0.420", "H 0.328 -2.399 0.215", "H -2.297 -1.352 -1.035", "H 1.302 1.869 -2.017"], "intermediate 2": ["O 1.338 -4.152 1.326", "Y 0.669 -2.497 0.148", "O 2.732 -1.302 -0.198", "O 0.118 -1.150 -1.800", "O 0.370 -0.966 1.781", "Y -0.856 0.904 1.522", "O -2.370 2.639 0.833", "O -2.466 -0.586 0.728", "F -1.177 1.407 3.547", "O -0.033 1.219 -0.707", "P 1.260 1.963 -0.284", "O 1.081 2.151 1.237", "O 1.272 3.404 -0.989", "O 2.539 1.288 -0.706", "O -1.531 -2.850 0.083", "O 1.449 -3.825 -1.739", "O -1.043 4.703 -0.388", "H 1.677 -5.047 1.205", "H 3.332 -1.676 -0.862", "H -0.738 -1.359 -2.202", "H 0.042 -0.206 -1.466", "H -1.943 3.418 0.396", "H -0.904 5.461 0.204", "H -3.100 -0.294 0.057", "H 2.675 -0.318 -0.399", "H -2.137 -1.538 0.451", "H 1.152 -3.595 -2.633", "H -1.903 -3.545 0.643", "H -2.991 3.001 1.483", "H 1.413 -4.794 -1.690", "H 1.121 -0.858 2.383", "H 0.452 3.929 -0.797", "H -1.498 5.070 -1.164"], "saddle 3": ["O 2.311 1.405 -3.006", "Y 1.138 0.502 -1.514", "O 1.688 -1.657 -2.394", "O 2.464 0.508 0.270", "O -0.346 -0.894 -0.267", "Y -0.660 -0.232 2.110", "O 0.911 1.588 2.086", "O -0.922 -2.603 2.506", "F -1.045 0.178 4.138", "O -2.870 -0.671 1.500", "P -2.994 0.455 0.434", "O -1.818 1.405 0.872", "O -2.556 -0.186 -0.946", "O -4.335 1.121 0.326", "O -0.056 2.384 -0.731", "O 1.575 -1.163 2.085", "O -0.850 0.468 -2.958", "H 2.799 1.652 -3.797", "H 2.503 -1.784 -2.905", "H 1.593 1.349 1.383", "H 3.395 0.765 0.228", "H 0.526 2.432 1.806", "H -0.361 -3.043 3.165", "H -1.827 -2.903 2.684", "H 1.586 -2.455 -1.850", "H -0.186 -1.846 -0.343", "H 2.071 -0.647 1.374", "H -0.476 2.920 -1.420", "H -0.806 2.058 -0.126", "H 1.633 -2.097 1.833", "H -1.636 0.387 -2.362", "H -1.447 -0.653 -0.678", "H -1.003 1.257 -3.501"], "intermediate 3": ["O 2.264 1.594 -3.024", "Y 1.122 0.595 -1.591", "O 1.756 -1.517 -2.517", "O 2.404 0.519 0.224", "O -0.260 -1.008 -0.275", "Y -0.677 -0.245 2.136", "O 0.884 1.589 2.078", "O -0.899 -2.600 2.637", "F -1.082 0.252 4.138", "O -2.816 -0.783 1.453", "P -2.985 0.335 0.371", "O -1.796 1.294 0.790", "O -2.639 -0.286 -1.011", "O -4.328 1.023 0.387", "O -0.090 2.427 -0.738", "O 1.565 -1.150 2.064", "O -0.930 0.428 -2.862", "H 2.817 1.925 -3.738", "H 2.583 -1.612 -3.016", "H 1.548 1.354 1.358", "H 3.337 0.772 0.191", "H 0.485 2.429 1.806", "H -0.351 -3.002 3.330", "H -1.804 -2.907 2.802", "H 1.643 -2.343 -2.021", "H 0.002 -1.940 -0.329", "H 2.036 -0.632 1.336", "H -0.521 2.988 -1.399", "H -0.835 2.038 -0.156", "H 1.628 -2.085 1.819", "H -1.687 0.262 -2.220", "H -1.202 -0.932 -0.652", "H -1.168 1.217 -3.372"], "saddle 4": ["O 2.336 1.732 -2.910", "Y 1.142 0.548 -1.650", "O 1.952 -1.331 -2.905", "O 2.330 0.348 0.227", "O -0.127 -1.288 -0.759", "Y -0.724 -0.216 2.384", "O 0.965 1.487 2.171", "O 1.362 -1.312 1.990", "F -1.264 0.656 4.204", "O -2.666 -0.947 1.442", "P -2.869 0.193 0.384", "O -1.698 1.167 0.822", "O -2.558 -0.369 -1.024", "O -4.225 0.855 0.459", "O 0.025 2.377 -0.636", "O -0.975 -2.403 3.381", "O -0.955 0.621 -2.853", "H 2.902 1.982 -3.647", "H 1.414 -2.132 -3.005", "H 1.564 1.210 1.407", "H 3.279 0.534 0.226", "H 0.604 2.351 1.919", "H 1.297 -2.228 1.683", "H 1.855 -0.796 1.269", "H 2.389 -1.191 -3.760", "H 0.024 -2.220 -0.974", "H -1.866 -2.654 3.674", "H -0.402 2.988 -1.254", "H -0.721 1.967 -0.076", "H -0.379 -2.658 4.104", "H -1.680 0.351 -2.208", "H -1.113 -1.104 -0.871", "H -1.216 1.483 -3.213"], "the products' complex": ["O -0.323 -0.426 -4.297", "Y 0.076 -0.811 -2.252", "O 0.841 -1.937 -0.262", "O -0.740 1.420 3.847", "O -1.290 0.967 -1.462", "Y 0.215 1.498 1.644", "O 1.193 -2.784 -3.057", "O -1.853 -1.992 -1.546", "F -0.070 2.876 0.047", "O -1.930 0.703 1.122", "P -1.749 -0.703 1.808", "O -0.168 -0.771 1.871", "O -2.299 -0.650 3.235", "O -2.332 -1.835 0.974", "O 1.580 3.000 2.895", "O 2.192 0.918 0.604", "O 1.855 0.441 -1.834", "H -0.197 -0.644 -5.227", "H 0.488 -1.510 0.580", "H 1.299 -3.561 -2.485", "H -1.210 2.206 4.166", "H 0.996 -3.127 -3.942", "H -2.059 -1.926 -0.548", "H -2.680 -1.793 -2.009", "H 1.803 -1.976 -0.156", "H -1.700 0.745 -0.579", "H -1.416 0.673 3.818", "H 1.235 3.448 3.684", "H 2.132 3.653 2.434", "H 2.717 0.196 0.980", "H 2.092 0.721 -0.429", "H -0.789 1.782 -1.237", "H 2.092 1.197 -2.388"]}, "notes_on_the_results": {"doubts": ["For saddle 4: the surface is so flat that the vibrations don't confirm it as a saddle."]}, "run_times": ["search by a learned potential (OrbMol-v2) plus a model of solvation (33 atoms): 912 s on 32 vCPUs (Intel Xeon).", "convergence of saddles, with the descents to their ends, by B3LYP-D4 in C-PCM water, in PySCF, 20 runs (33 atoms): 880 to 3,474 s each on 16 vCPUs (AMD EPYC, Intel Xeon).", "relaxation of the lowest candidates by B3LYP-D4 in C-PCM water, in PySCF, 11 runs (33 atoms): 237 to 2,821 s each on 16 vCPUs (AMD EPYC, Intel Xeon).", "search by a learned potential (OrbMol-v2) plus a model of solvation, 10 runs (14 to 33 atoms): 62 to 4,154 s each on 16 vCPUs (AMD EPYC, Intel Xeon).", "vibrations by B3LYP-D4 in C-PCM water, in PySCF, 26 runs (33 atoms): 793 to 1,675 s each on 32 vCPUs (AMD EPYC, Intel Xeon).", "def2-TZVPD single points in PySCF, in four functionals in SMD water, and in ωB97M-V also in C-PCM and a vacuum, 22 runs (33 atoms): 1,428 to 2,680 s each on 8 vCPUs (AMD EPYC, Intel Xeon).", "relaxation of the lowest candidates by B3LYP-D4 in C-PCM water, in PySCF, 4 runs (14 to 16 atoms): 291 to 478 s each on 8 vCPUs (AMD EPYC).", "vibrations by B3LYP-D4 in C-PCM water, in PySCF, 6 runs (14 to 17 atoms): 175 to 327 s each on 16 vCPUs (AMD EPYC, Intel Xeon).", "def2-TZVPD single points in PySCF, in four functionals in SMD water, and in ωB97M-V also in C-PCM and a vacuum, 8 runs (8 to 17 atoms): 176 to 558 s each on 4 vCPUs (AMD EPYC, Intel Xeon).", "relaxation of the lowest candidates by B3LYP-D4 in C-PCM water, in PySCF, 4 runs (8 to 17 atoms): 66 to 276 s each on 4 vCPUs (AMD EPYC, Intel Xeon).", "search by a learned potential (OrbMol-v2) plus a model of solvation, 2 runs (8 to 10 atoms): 161 to 288 s each on 4 vCPUs (AMD EPYC).", "vibrations by B3LYP-D4 in C-PCM water, in PySCF, 2 runs (8 to 10 atoms): 79 to 194 s each on 4 vCPUs (AMD EPYC)."]}